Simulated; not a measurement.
{"formula": "CsK3Sb2O5", "space_group": "Cm", "property": "spin–orbit splittings at the band edges", "method": {"name": "r²SCAN with spin–orbit coupling", "program": "dft", "known_error": "In our tests on 11 semiconductors with no atom heavier than tellurium, r²SCAN's split-off energies were typically 5% under the measured ones (in Carrier and Wei, arXiv:cond-mat/0403409), while its gaps are usually too narrow, and its spin splittings have had only one test against measurement (Sakano et al., arXiv:1205.3005)."}, "notes": ["The bands, and so the gap, were made self-consistent with spin–orbit coupling, with no atom moved.", "Coordinates of k are in the reciprocal axes of the conventional cell.", "The remaining notes are on the crystal's structure and ground state.", "The gap in r²SCAN is typically 20 to 30% too narrow, by our tests."], "values": {"r²SCAN_gap_without_the_coupling_eV": 3.35, "r²SCAN_gap_with_the_coupling_eV": 3.33, "valence_top_at": "zone-boundary point k = (1, 0, 0)", "conduction_bottom_at": "near k = (0, 0.28, 0.5)", "valence_spin_splitting_meV": 0, "valence_spin_splitting_coefficient_α_eV_Å": "under 0.05", "conduction_spin_splitting_meV": 48}, "structure": {"cell": {"a": 9.821, "b": 6.639, "c": 7.769, "beta": 98.98}, "sites": [["Cs", "2a", 0, 0, 0], ["K", "2a", 0.0004, 0, 0.5076], ["K", "2a", 0.334, 0, 0.3719], ["K", "2a", 0.6615, 0, 0.6469], ["Sb", "2a", 0.3601, 0, 0.835], ["Sb", "2a", 0.6609, 0, 0.2029], ["O", "2a", 0.5579, 0, 0.9568], ["O", "4b", 0.077, 0.2806, 0.3062], ["O", "4b", 0.3776, 0.2202, 0.6812]], "relaxed_in": "r²SCAN", "starting_structure": "a calculated one from the Open Quantum Materials Database"}, "ground_state": {"method": "r²SCAN", "program": "dft", "energy_above_hull_meV_per_atom": 22, "magnetic_order": "none"}, "notes_on_the_results": {"notes": ["Without the coupling, neither edge is a threefold level that lies clear of the other bands, so no split-off energy is given.", "Spins at the valence edge: the band's two branches lie within 1 meV of each other. Near the zone-boundary point k = (1, 0, 0) they have no splitting that is linear in k, or one with a coefficient under 0.05 eV Å. The fit gives about 0.032, which is too small to be resolved here.", "Spins at the conduction edge: the band's two branches lie 48 meV apart, with their spins roughly along [2 0 −3]. The edge is a valley away from the k-points at which time reversal makes them meet, so it has no linear coefficient. Of such points the band comes nearest to the edge at Γ, 2.2 meV higher, near which its branches part by 2αk, with α of 0.08 eV Å roughly across [1 0 −3] and next to nothing along it."]}, "run_times": {"this_property": ["r²SCAN+SOC single point with band energies (11 atoms, 36 k-points, with a search for the band edges over many further k-points): 18 s on 16 vCPUs (AMD EPYC)."]}}